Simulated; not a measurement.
{"formula": "CdGeAs2", "space_group": "I-42d", "property": "the elastic constants, and the bulk, shear and Young's moduli", "method": {"name": "small strains, starting from the crystal as relaxed in RPBE", "program": "our DFT code", "run_in": "RPBE", "as_run": ["Our DFT code strained the relaxed crystal, in RPBE."], "in_general": "The cell is strained slightly along each independent direction, its atoms are relaxed, and the elastic constants are read from the stresses, in the ground state's own method and magnetic order. The moduli are Hill's means for a dense polycrystal at 0 K. They say how a perfect crystal gives at first, and nothing of when it yields or breaks. Our DFT code, VASP or ABINIT gives the forces and stresses, and our own scripts fit the constants to them. Outside our DFT code they also relax the atoms, and they correct VASP's stress for its cutoff."}, "notes": ["Our DFT code strained the relaxed crystal, in RPBE."], "values": {"bulk_modulus_in_GPa": 47, "shear_modulus_in_GPa": 26, "Young's_modulus_in_GPa": 66}, "structure": {"cell": {"a": 6.124, "c": 11.593}, "sites": [["Cd", "4a", 0, 0, 0], ["Ge", "4b", 0, 0, 0.5], ["As", "8d", 0.2781, 0.25, 0.125]], "relaxed_in": "RPBE", "starting_structure": "a calculated one from the Materials Project"}, "notes_on_the_results": {"notes": ["Elastic constants in GPa (atoms relaxed under strains of about 1%, x along a and y in the plane of a and b): C₁₁ = 73.0, C₁₂ = 34.2, C₁₃ = 36.0, C₃₃ = 65.2, C₄₄ = 34.8, C₆₆ = 32.5.", "A polycrystal, by Hill's mean: bulk modulus 47.0 GPa, shear modulus 26.0 GPa, Young's modulus 65.8 GPa, Poisson's ratio 0.27."]}, "run_times": {"this_calculation": ["Our DFT code, RPBE relaxation in a fixed cell for the elastic constants, 4 runs (8 atoms, 11×11×11 k-mesh): from 51 s (5 steps) to 2.7 min (4 steps) on 16 vCPUs, summing to 6.1 min."]}}